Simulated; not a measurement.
{"formula": "Rb4NpPu3O8", "space_group": "R-3m", "property": "a calculation that gave no result", "of": {"calculation": "a vacancy", "settings": {"element": "Np"}}, "method": {"name": "a vacancy, for the crystal as relaxed in r²SCAN", "program": "dft"}, "notes": ["The remaining notes are on the crystal's structure and ground state.", "A partly filled 5f shell has several states in r²SCAN, and a calculation can end in one that is up to 0.1 eV per atom above the lowest, with another gap and another ranking of the magnetic orders.", "The ground state's moments on neptunium and plutonium are the spins alone, without the orbital moments that spin–orbit coupling brings. The real moments on neptunium and plutonium, and their order, may be quite different, or they may vanish.", "r²SCAN puts the filled 5f levels of neptunium and plutonium too high and the empty ones too low, so the real gap may be much wider than r²SCAN's, as it was by 1.5 to 2 eV in our tests of three dioxides.", "With spin–orbit coupling a gap in r²SCAN is usually too narrow, so it needn't be nearer the real one than the gap without.", "r²SCAN can choose the wrong magnetic order, or give one to a crystal that really has none."], "caution": "The crystal's structure or ground state is in some doubt; see the notes after the results.", "structure": {"cell": {"a": 7.248, "c": 19.542}, "sites": [["Rb", "3a", 0, 0, 0], ["Rb", "9e", 0.5, 0, 0], ["Np", "3b", 0, 0, 0.5], ["Pu", "9d", 0.5, 0, 0.5], ["O", "6c", 0, 0, 0.2257], ["O", "18h", 0.1667, 0.8333, 0.5601]], "relaxed_in": "r²SCAN", "starting_structure": "a calculated one from the Alexandria database"}, "ground_state": {"method": "r²SCAN", "program": "dft", "energy_above_hull_meV_per_atom": 42, "magnetic_order": "antiferromagnetic"}, "notes_on_the_results": {"notes": ["It was stopped before it finished.", "The remaining notes are on the crystal's structure and ground state.", "Against the structure on which the magnetic orders were first compared, the lowest one's relaxation shifts atoms by up to 0.07 Å.", "The ground state's band edges weren't searched for again with spin–orbit coupling, so its gap with that may be too wide."]}, "run_times": {"this_calculation": ["The learned potential PET-OMat, relaxations of a supercell with a vacancy (95 atoms, 2 defect positions): 42 s on 16 vCPUs (AMD EPYC).", "r²SCAN relaxation in a fixed cell, with its SCF unconverged, 8 runs (95 atoms, 8 k-points, spin-polarised): from 12 min to 74 min (6 steps) on 16 vCPUs, summing to 4.5 h.", "r²SCAN single point, with its SCF unconverged (32 atoms, 24 k-points, spin-polarised): 14 min on 4 vCPUs (Intel Xeon).", "r²SCAN single point, with its SCF unconverged, 2 runs (95 atoms, 8 k-points, spin-polarised): 10 to 14 min each on 16 vCPUs.", "r²SCAN single point, 2 runs (32 atoms, spin-polarised): 4.0 min (81 k-points) and 5.9 min (24 k-points) on 16 vCPUs.", "r²SCAN single point, 2 runs (95 atoms, 8 k-points, spin-polarised): 97 min to 3.2 h each on 32 vCPUs (Intel Xeon).", "r²SCAN relaxation in a fixed cell, unfinished, 6 runs (95 atoms, 8 k-points, spin-polarised): 5.0 h each on 32 vCPUs (Intel Xeon), summing to 30 h.", "r²SCAN relaxation in a fixed cell (95 atoms, 8 k-points, spin-polarised, 6 steps): 4.3 h on 32 vCPUs (Intel Xeon).", "Together these used 1331 vCPU-hours."]}}